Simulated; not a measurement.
{"formula": "HfTaCr", "space_group": "Imma", "property": "Bader charges", "method": {"name": "r²SCAN, with Bader's analysis of the density", "program": "our DFT code", "known_error": "In our tests on over 100 crystals, our DFT code's and VASP's mean charges of an element differed by 0.01 e in the median, and by about 0.3 e at most, in perchlorates, where our DFT code's match a calculation with all the electrons."}, "notes": ["A Bader charge is not an oxidation state: in a salt it's usually smaller, and in an alloy it also counts how the atoms share the space.", "Our own script averages the atoms' charges, and gives any maximum of the density on a bond between two like atoms of a non-metal or metalloid to those atoms.", "Electrons between the atoms, as in an electride, count as an atom's unless the density has a maximum there.", "The values leave out spin–orbit coupling.", "The remaining notes are on the crystal's structure and ground state.", "r²SCAN puts the magnetic metals Cr, Fe and Co too low in energy beside many of their compounds, so one that has been made can seem unstable, most of all where that element is among its competing phases.", "r²SCAN can give a metal moments that are too large, or that the real one lacks, and can choose the wrong order."], "values": {"mean_charges_e": {"Hf": 1.18, "Ta": -0.67, "Cr": -0.51}, "mean_basin_volumes_Å3": {"Hf": 16.0, "Ta": 21.2, "Cr": 16.3}}, "structure": {"cell": {"a": 5.233, "b": 5.535, "c": 7.397}, "sites": [["Hf", "4e", 0, 0.25, 0.6243], ["Ta", "4a", 0, 0, 0], ["Cr", "4c", 0.25, 0.25, 0.25]], "relaxed_in": "r²SCAN", "starting_structure": "a guess, made by putting other elements into a structure that a learned potential had relaxed, and scaling its cell"}, "ground_state": {"method": "r²SCAN", "program": "our DFT code", "energy_above_hull_meV_per_atom": 65, "magnetic_order": "antiferromagnetic"}, "run_times": {"this_property": ["Our DFT code, r²SCAN single point with Bader charges (6 atoms, 1,024 k-points, spin-polarised): 55 s on 16 vCPUs (AMD EPYC)."]}}